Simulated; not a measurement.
{"formula": "Sn7GeO16", "space_group": "Immm", "property": "refractive index and optical absorption", "method": {"name": "r²SCAN by independent particles, moved to HSE06's gap, without excitons, local fields, phonons or spin–orbit coupling", "program": "dft", "known_error": "In our tests on 54 crystals with direct gaps over 1.2 eV, it missed the refractive index measured below the gap by 3% on average, while Abbe numbers were about a quarter too high, and absorption near the edge was often only half the measured."}, "notes": ["The onsets share the error of HSE06's gap. In our tests on 31 oxides and halides of Zn, Cd, Ga, In, Ge, Sn or Sb, HSE06's gap was nearly always narrower than the measured one, by 0.55 eV on average.", "The remaining notes are on the crystal's structure and ground state.", "The gap of an oxide of Zn, Cd, In or tetravalent Sn in r²SCAN is often half the real one."], "values": {"refractive_index_at_long_wavelengths": 1.94, "electronic_permittivity": 3.76, "refractive_index_at_589_nm": 1.98, "refractive_index_at_589_nm_by_polarisation": {"along a": 1.96, "along b": 1.95, "along c": 2.03}, "birefringence_at_long_wavelengths": 0.08, "birefringence_at_589_nm": 0.075, "abbe_number": 31, "onset_of_direct_absorption_at_1_per_μm_eV": 3.62, "onset_above_band_gap_eV": 0.79, "onset_of_direct_absorption_at_10_per_μm_eV": 4.89, "direct_absorption_at_589_nm_per_μm": 0, "efficiency_of_an_ideal_solar_cell_0.5_μm_thick_by_direct_absorption_percent": 0.7}, "structure": {"cell": {"a": 6.671, "b": 6.682, "c": 12.634}, "sites": [["Sn", "2a", 0, 0, 0], ["Sn", "4i", 0, 0, 0.2544], ["Sn", "4j", 0.5, 0, 0.1233], ["Sn", "4j", 0.5, 0, 0.3765], ["Ge", "2c", 0.5, 0.5, 0], ["O", "4e", 0.3035, 0, 0], ["O", "4f", 0.2051, 0.5, 0], ["O", "8l", 0, 0.1872, 0.3849], ["O", "8l", 0, 0.1944, 0.1268], ["O", "8m", 0.3064, 0, 0.2491]], "relaxed_in": "r²SCAN", "starting_structure": "an ordered model of a disordered alloy, made by putting other elements into a structure from the Materials Project or the Crystallography Open Database and relaxing it with the learned potential PET-OMat"}, "ground_state": {"method": "r²SCAN", "program": "dft", "energy_above_hull_meV_per_atom": 20, "magnetic_order": "none"}, "notes_on_the_results": {"notes": ["Every transition is moved up by 1.09 eV, which makes the least direct gap 2.84 eV, as in HSE06. That is also its band gap.", "The transition across r²SCAN's least direct gap, at Γ, is forbidden or nearly so: its Kane energy 2|p|²/m is under 0.01 eV. The first transition at that point whose mean Kane energy is 1 eV or more lies 0.77 eV higher.", "Direct absorption that is under 1 per μm, but can still matter in a thick piece, begins at the least direct gap of 2.84 eV.", "Some polarisation reaches 1 per μm at 3.60 eV, and at 4.34 eV all of them do, a spread of 0.73 eV. By axis, it is first reached at 3.62 eV along a, 3.60 eV along b and 4.34 eV along c.", "Up to 10 eV, the mean ε₂, smoothed, has a peak of 3.8 at 8.7 eV.", "Sunlight (AM1.5G) offers 2.8 mA/cm² above the band gap of 2.84 eV, of which a film 500 nm thick on a mirror, with no reflection at its front, absorbs 0.3. With only the radiative loss of a perfect absorber with that gap, a film's efficiency would be 0.7%."]}, "run_times": {"this_property": ["HSE06 single point with band energies (24 atoms, 32 k-points, bands at 2 k-points): 30 s on 16 vCPUs (AMD EPYC).", "r²SCAN single point with independent-particle optics, 2 runs (24 atoms, 72 k-points): 21 s (1 k-point for the optics, 33 empty bands) and 9.8 min (65 empty bands) on 4 vCPUs (AMD EPYC).", "Together these used 48 vCPU-minutes."]}}